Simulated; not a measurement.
{"formula": "FeSn2", "space_group": "Fddd", "property": "magnetocrystalline anisotropy and orbital moments", "method": {"name": "r²SCAN with spin–orbit coupling, in the projected form, by second variation, summed by tetrahedra, without the spins' canting", "program": "dft", "known_error": "On 20 ferromagnetic metals in our tests, given their measured structures and orders, it had the measured easy direction for 16 and the anisotropy constant within a factor of two for 10, but another order can reverse its sign. r²SCAN has no unique form for spins that can tilt. On 60 random magnets with small cells, in the DFT code but with smearing, older PAW data and coarser k-meshes, the spin–orbit part in its multicollinear form, which we trust less, differed from the projected form's by a median of 21%, and had the other sign for 6."}, "notes": ["The anisotropy field is 2K/M, the magnetic hardness is √(K/μ₀M²), and the bound on the energy product is for a coercivity as large as that field.", "The anisotropy is for 0 K, and includes the dipolar energy. We haven't tested the orbital moments against measurements.", "An element's sites are numbered as they come in the structure.", "The remaining notes are on the crystal's structure and ground state.", "r²SCAN puts the magnetic metals Cr, Fe and Co too low in energy beside many of their compounds, so one that has been made can seem unstable, most of all where that element is among its competing phases. r²SCAN puts grey tin, the reference for Sn, about 0.1 eV per atom too far below white tin, the metal (against the real difference in Mehl et al., arXiv:2010.07168). So a metal's formation energy can be about 0.1 eV too high for each Sn atom, as our fit to measured intermetallics also finds, with a wide scatter. That changes its energy above the hull only where elemental Sn is a competing phase.", "r²SCAN can give a metal moments that are too large, or that the real one lacks, and can choose the wrong order."], "caution": "The crystal's structure or ground state is in some doubt; see the notes after the results.", "structure": {"origin_choice": 2, "cell": {"a": 5.414, "b": 9.308, "c": 18.752}, "sites": [["Fe", "16g", 0.125, 0.125, 0.2511], ["Sn", "16f", 0.125, 0.2909, 0.125], ["Sn", "16g", 0.125, 0.125, 0.5443]], "relaxed_in": "r²SCAN", "starting_structure": "a calculated one from the Alexandria database"}, "values": {"anisotropy_constant_MJ_per_m3": 0.17, "anisotropy_energy_meV_per_magnetic_atom": 0.063, "easy_axis": "c", "hard_axis": "b", "direction_is_clear_of_the_k_point_error": true, "anisotropy_field_T": 0.93, "magnetic_hardness_parameter": 1.01, "bound_on_the_energy_product_kJ_per_m3": 42, "spin_magnetisation_T": 0.46, "orbital_moments_μB": {"spins along c": {"Fe": 0.089, "Sn1": 0.003}, "spins along a": {"Fe": 0.08, "Sn1": 0.0}}}, "ground_state": {"method": "r²SCAN", "program": "dft", "energy_above_hull_meV_per_atom": 159, "magnetic_order": "ferromagnetic"}, "notes_on_the_results": {"notes": ["Spin–orbit coupling is added to the collinear state by second variation. In r²SCAN the spin moments within atomic spheres are Fe 2.66, Sn1 −0.05, Sn2 −0.07 μB.", "The easiest direction is c. Spins along a cost 0.063 meV per magnetic atom more, and along b, the hardest, 0.142. The barrier between the first two is K = 0.170 MJ/m³, to within about 0.019 from the k-points and how they are summed.", "In meV per magnetic atom, the energy along a less that along c is made of +0.088 from spin–orbit coupling in second variation with smearing, −0.012 from removing the smearing and −0.013 from the dipolar fields between the atoms (without a sample's shape). Half the change in each element's spin–orbit energy is Fe +0.120, Sn −0.037. That splits what two elements cause together equally between them, and would add up to the first part if second order were exact.", "Orbital moments are means over a site's atoms, projected on orthogonalised (Löwdin) atomic orbitals, in second variation, and positive where parallel to the atom's spin.", "The dipolar part is summed over the spin density of the run without spin–orbit coupling. It leaves out each atom's field on itself, taking an atom to be all the points that lie nearest to it.", "In its projected form, r²SCAN sees the spin density only along the direction that is being tested, so a tilt of the spins away from that direction has no exchange field. Symmetry lets the spins cant when they lie along some of these directions. The projected form leaves out the energy of that canting, which can exceed the whole anisotropy, and reverse its sign.", "The finest k-mesh has 5,103 points. The directions' energies are summed on it by tetrahedra, which have no smearing but converge more slowly with the k-mesh. The density, the spin and orbital moments and the elements' shares have a Gaussian smearing of 0.1 eV. The PAW data and the cutoff, of 561 eV, are the defaults of the DFT code.", "The remaining notes are on the crystal's structure and ground state.", "Another structure of this formula, a measured one (COD 8102963) in space group I4/mcm, lies 34 meV per atom below the crystal."]}, "run_times": {"this_property": ["r²SCAN single point (12 atoms, 189 k-points, spin-polarised): 31 s on 8 vCPUs (Intel Xeon).", "NumPy and SciPy, dipolar sum over the spin density: 7 s on 8 vCPUs (Intel Xeon).", "r²SCAN single point with force-theorem magnetic anisotropy, continued from the converged state, 2 runs (12 atoms, 189 k-points, spin-polarised): 3.9 min (1,512-point k-mesh for the non-self-consistent bands) and 9.1 min (5,103-point k-mesh for the non-self-consistent bands) on 8 vCPUs (Intel Xeon).", "Together these used 1.8 vCPU-hours."]}}